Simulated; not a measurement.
{"step": "CHCHCHCC* → CCHCHCC* + H*", "face": "β-Mo₂N(001)", "about": "Part of a network of reactions for the thermal atomic layer deposition of Mo2N on itself. The slab was cut from the crystal at rev-vdW-DF2's lattice (a = 4.244, c = 7.987 Å), and is 10.3 Å thick, with its lowest 67% of atoms held and Mo and N outermost. In rev-vdW-DF2 it had the lowest surface energy of 12 endings with the film's own formula, of 8 low-index faces that aren't polar, each in its smallest cell. In rev-vdW-DF2's tests of this slab with Cl, CO and an adatom, a finer k-mesh than the energies' moved an energy of adsorption by up to 0.03 eV (1.3%), a wider cell (where the site was the same) by 0.01 eV (0.4%), and more held layers by 0.01 eV (0.6%), where the percentages are of those energies' mean size. In rev-vdW-DF2 3.5% of the bulk crystal's phonon modes are imaginary, down to 125i cm⁻¹, so it may distort, though this slab didn't. By that functional's static energies this ending would take up more N wherever the film is stable, so a lone fragment here binds to a face that would probably be partly covered. Vibrations are taken on a rigid slab, so by the reduced mass the stretch of a bond to one of its N, other than H's, can be a quarter or more too low. The film is taken to be this form of the crystal, though it may grow in another, or be amorphous.", "method": "Plane-wave PAW DFT in our DFT code. rev-vdW-DF2 made the structures and vibrations, from starts that learned potentials proposed, and r²SCAN+rVV10, optB88-vdW and RPBE are single points on those structures. optB88-vdW is close kin to rev-vdW-DF2, so their agreement shows little, and RPBE has no dispersion, so it binds large fragments too weakly. A star marks what is adsorbed. Each fragment is alone in its cell on a clean face, where a film that grows is crowded and rough. Energies are electronic, with no zero-point energy unless they say so. The slab is Mo72N36, with its lowest 72 atoms held, in a cell of 1.08 nm² by 27.5 Å, with a dipole correction. Its k-mesh is 2×2 shifted for structures and 3×3 shifted for energies, which are extrapolated from a Gaussian smearing of 0.2 eV. Each energy had a search for lower electronic states. rev-vdW-DF2's also tested for a magnet, and the other methods have spin only where it found one. Wavenumbers are with the slab held still, so by the reduced mass the stretch of a bond to one of its atoms is too low, by up to about half where that atom is much the lighter. Reactants and products are each at their lowest found, and apart, from runs that aren't among those timed here. Atoms count as bonded within 1.22 times the sum of their covalent radii plus 0.1 Å, and hollows of different stacking aren't told apart.", "search": "The learned potential PET-MAD began 18 scans and 40 guesses with the bonds half made, and refined the lowest, which it also tried at 24 other places. Another learned potential climbed from 32 copies of the lowest tops. DFT tried 2 of the lowest paths, and a lower one may exist. Moves between sites and conformers are taken to be faster than the step. One calculator jumped between all these structures, which is the likely cause of any warning on its trajectory's energy.", "known_errors": ["Against 15 barriers of small molecules on Ru, Rh, Ir and NiAl, derived from measurements (three are those of functionals that match molecular beams, one of them RPBE), the mean absolute error was 0.41 eV (46% of the mean size) in rev-vdW-DF2, 0.50 (55%) in r²SCAN+rVV10, 0.35 (39%) in optB88-vdW and 0.16 (18%) in RPBE. On average rev-vdW-DF2 put the 7 from the gas 0.56 eV (77%) too low, the 5 splittings on the surface 0.29 eV (31%) too low and the 3 recombinations 0.28 eV (22%) too high. In rev-vdW-DF2, 29 differences between them of over 0.2 eV (0.87 on average) were 58% off, and 86% had the right sign. So rev-vdW-DF2 missed our pass mark (0.2 eV and 25%, with differences under 50% off and 85% right in sign). RPBE met it. Trends between faces are barely tested. No measured case had a halogen, a precursor or a large ligand, or was on Mo or a silicide.", "A random 162 steps were searched again on PET-MAD alone, about three times as hard and from another seed. In rev-vdW-DF2 its top was over 0.1 eV lower (about 14% of a typical barrier) in 24, and that much higher in 11. Only 10 of the lower ones were converged saddles that lead to the products, and those were at most 0.5 eV lower.", "As a test of the program alone, VASP made r²SCAN+rVV10 single points on the same structures for 1099 steps of smaller fragments without spin. Its barriers differed from our DFT code's by a mean 0.004 eV (0.6% of their mean size), and by at most 0.03."], "outcome": "The top is a saddle that was converged on DFT's forces, with a negative curvature along its mode. DFT relaxations from its two sides gave the structures before and after it. Those could stop at 0.05 eV/Å, so either may be a shelf and no true minimum.", "top_above_the_reactants_eV": {"rev-vdW-DF2": 0.97, "r²SCAN+rVV10": 1.11, "optB88-vdW": 1.03, "RPBE": 0.96, "range": "0.15 eV, 15% of their mean size (0.14 eV without RPBE)"}, "reaction_energy_eV": {"rev-vdW-DF2": 0.24, "r²SCAN+rVV10": 0.42, "optB88-vdW": 0.34, "RPBE": 0.29, "range": "0.18 eV, 56% of their mean size (0.18 eV without RPBE)", "signs": "agree"}, "rates": {"about": "By transition-state theory, at kT/h over the highest in free energy of the top and the two sides, with no tunnelling, diffusion or count of equivalent paths. Where two fragments meet, a constant is per site, and is to be multiplied by both coverages. The adsorbate's atoms vibrate harmonically on a rigid slab, with imaginary modes and those under 50 cm⁻¹ raised to that, which understates the entropy of what is loosely bound.", "°C": [200, 300, 400], "forward": {"rev-vdW-DF2_zero_point_change_to_the_top_eV": -0.15, "rev-vdW-DF2_prefactor_over_the_top_at_300_°C_per_s": "4.0e+13", "log10_rate_constant_per_s": {"rev-vdW-DF2": [4.8, 6.4, 7.5], "r²SCAN+rVV10": [3.4, 5.2, 6.5], "optB88-vdW": [4.2, 5.9, 7.1], "RPBE": [4.9, 6.5, 7.6], "range": [1.5, 1.3, 1.1], "range_without_RPBE": [1.4, 1.2, 1.0]}}, "backward": {"rev-vdW-DF2_zero_point_change_to_the_top_eV": 0.04, "rev-vdW-DF2_prefactor_over_the_top_at_300_°C_per_s": "8.2e+12", "log10_rate_constant_per_s": {"rev-vdW-DF2": [4.7, 6.2, 7.2], "r²SCAN+rVV10": [5.2, 6.6, 7.5], "optB88-vdW": [5.1, 6.5, 7.4], "RPBE": [5.4, 6.7, 7.6], "range": [0.7, 0.5, 0.4], "range_without_RPBE": [0.5, 0.4, 0.3]}}}, "in_rev-vdW-DF2": {"apart": {"CHCHCHCC*": "C to 4 Mo; C to 2 Mo (×2); C to 1 Mo (×2)", "CCHCHCC*": "C to 4 Mo (×2); C to 1 Mo", "H*": "H to 4 Mo"}, "along_the_path": {"before": {"eV_against_the_top_on_the_structures_mesh": -0.06, "parting_C7–H8_Å": 1.21, "bonded": "C to 4 Mo (×2); C to 1 Mo; H to 1 Mo"}, "top": {"eV_against_the_top_on_the_structures_mesh": 0.0, "parting_C7–H8_Å": 1.47, "bonded": "C to 4 Mo (×2); C to 1 Mo; H to 1 Mo"}, "after": {"eV_against_the_top_on_the_structures_mesh": -0.48, "parting_C7–H8_Å": 2.59, "bonded": "C to 4 Mo (×2); C to 1 Mo; H to 1 Mo"}}, "at_the_top": {"bonds_to_the_slab_Å": {"C1–Mo(s)": [2.26, 2.27, 2.28, 2.53], "C2–Mo(s)": [2.11], "C7–Mo(s)": [2.29, 2.3, 2.3, 2.51], "H8–Mo(s)": [1.78]}, "own_bonds_Å": {"C1–C2": 1.36, "C2–C3": 1.39, "C3–H4": 1.1, "C3–C5": 1.41, "C5–H6": 1.1, "C5–C7": 1.45}, "bader_charge_e": -1.84, "bader_charges_e": {"C1": -0.7, "C2": -0.36, "C3": 0.04, "H4": 0.03, "C5": -0.03, "H6": 0.03, "C7": -0.71, "H8": -0.14}, "work_function_eV": {"clean": 4.15, "with_it": 4.12}, "d_band_centre_of_the_bonded_atoms_when_clean_eV": -0.31, "largest_move_of_a_slab_atom_Å": 0.18, "wavenumbers_cm-1": "692i 56 204 280 328 362 379 398 445 496 498 722 729 749 883 885 1030 1151 1331 1360 1540 1784 3000 3021", "structure_Å": "C1 0.00 0.00 0.88; C2 0.80 0.82 1.62; C3 1.45 1.51 2.63; H4 1.22 1.32 3.69; C5 2.42 2.48 2.31; H6 2.89 2.99 3.16; C7 2.84 2.84 0.97; H8 3.83 3.81 1.45; Mo(s) 1.34 1.33 -0.36; Mo(s) -1.60 -1.59 -0.26; Mo(s) 1.18 -1.59 -0.24; Mo(s) -1.59 1.19 -0.24; Mo(s) 4.24 4.22 -0.23; Mo(s) 1.46 4.20 -0.25; Mo(s) 4.20 1.44 -0.25"}}, "run_times": ["a search for a fragment's poses with the learned potential PET-MAD (116 atoms): 692 s on 16 vCPUs (AMD EPYC).", "a search for a step's saddles with the learned potential PET-MAD (116 atoms): 1,138 s on 16 vCPUs (Intel Xeon).", "rev-vdW-DF2 search for a saddle and its ends in our DFT code, with the learned potential PET-MAD choosing the steps (116 atoms): 880 s on 16 vCPUs (Intel Xeon).", "rev-vdW-DF2 relaxation of a slab in our DFT code (108 atoms): 56 s on 16 vCPUs (AMD EPYC).", "rev-vdW-DF2 single point on a slab in our DFT code, with a search for lower electronic states, 3 runs (108 to 116 atoms): 31 to 1,487 s each on 16 vCPUs (AMD EPYC, Intel Xeon).", "r²SCAN+rVV10 single point on a slab in our DFT code, with a search for lower electronic states, 2 runs (108 to 116 atoms): 169 to 227 s each on 16 vCPUs (AMD EPYC).", "optB88-vdW single point on a slab in our DFT code, with a search for lower electronic states, 2 runs (108 to 116 atoms): 82 to 95 s each on 16 vCPUs (AMD EPYC, Intel Xeon).", "RPBE single point on a slab in our DFT code, with a search for lower electronic states, 2 runs (108 to 116 atoms): 78 to 122 s each on 16 vCPUs (AMD EPYC, Intel Xeon).", "searches for saddles and their ends with a learned potential, and not DFT (116 atoms): 25 s on one shared H100.", "rev-vdW-DF2 force constants of an adsorbate by finite differences in our DFT code, 2 runs (116 atoms): 1,061 to 1,566 s each on 16 vCPUs (Intel Xeon)."]}